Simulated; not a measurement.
{"formula": "Ra2AmSbO6", "space_group": "R-3m", "property": "electric field gradients and quadrupole couplings", "method": {"name": "r²SCAN", "program": "dft", "known_error": "In our tests on 74 crystals, none a known magnet or with a U, 83 quadrupole couplings lay typically 10% from the measured ones, but small ones can be far off, and in four salts with nearly degenerate d orbitals Fe's Mössbauer splittings were mostly 1.6 to 3 times too large."}, "notes": ["The gradients are for atoms at rest. Vzz is the tensor's principal value of largest size. A coupling is the size of eQVzz/h, for the isotope's tabulated quadrupole moment Q (Stone, IAEA, INDC(NDS)-0833, 2021).", "Spin–orbit coupling is left out, which can move the gradients at and beside Am and Sb. In our tests it moved some heavy elements' by next to nothing, and Bi's in Bi₂Se₃ by over half.", "We haven't compared a gradient at Ra with measurement, so the known error doesn't cover it.", "The gradients are those of the magnetic state, whose order, uneven filling of the orbitals or slight distortion can give a site a gradient or an asymmetry that the structure's symmetry forbids. Where it makes a site's atoms differ, the largest is given. An NQR line leaves out the hyperfine field of that order, which would split it.", "The remaining notes are on the crystal's structure and ground state.", "Nearly all the compounds of Am and Ra from which the hull is built are copies of like elements' compounds, so a missing competing phase is likelier than usual.", "A partly filled 5f shell has several states in r²SCAN, and a calculation can end in one that is up to 0.1 eV per atom above the lowest, with another gap and another ranking of the magnetic orders. In our tests against measurement, r²SCAN bound trivalent americium too weakly, by about 0.8 eV for each Am atom, and tetravalent by 0.4. So it can make americium divalent where it really isn't.", "The ground state's moments on americium are the spins alone, without the orbital moments that spin–orbit coupling brings. In trivalent americium, the usual kind, the orbital moment cancels the spin, so americium may really have no moment.", "r²SCAN puts the filled 5f levels of americium too high and the empty ones too low, so the real gap may be much wider than r²SCAN's, as it was by 1.5 to 2 eV in our tests of three dioxides.", "The ground state's two gaps alone don't show whether spin–orbit coupling has inverted the bands.", "With spin–orbit coupling a gap in r²SCAN is usually too narrow, unless the bands are inverted, so it needn't be nearer the real one than the gap without.", "r²SCAN can choose the wrong magnetic order, or give one to a crystal that really has none."], "caution": "The crystal's structure or ground state is in some doubt; see the notes after the results.", "values": {"sites": {"Ra": {"Vzz_1e21_V_per_m2": -0.58, "asymmetry": 0.0}, "Am": {"Vzz_1e21_V_per_m2": null}, "Sb": {"Vzz_1e21_V_per_m2": -0.32, "asymmetry": 0.0, "isotope": "121Sb", "quadrupole_coupling_size_MHz": 4.22, "highest_NQR_line_MHz": 1.26}, "O": {"Vzz_1e21_V_per_m2": 7.18, "asymmetry": 0.04, "Vzz_axis": "towards a neighbouring Sb", "isotope": "17O", "quadrupole_coupling_size_MHz": 4.45, "highest_NQR_line_MHz": 1.33}}}, "structure": {"cell": {"a": 6.132, "c": 14.922}, "sites": [["Ra", "6c", 0, 0, 0.2503], ["Am", "3a", 0, 0, 0], ["Sb", "3b", 0, 0, 0.5], ["O", "18h", 0.1543, 0.8457, 0.5775]], "relaxed_in": "r²SCAN", "starting_structure": "a guess, made by putting other elements into another crystal's structure, with its cell estimated from like compounds, by learned potentials and a fit to DFT's volumes"}, "ground_state": {"method": "r²SCAN", "program": "dft", "energy_above_hull_meV_per_atom": 0, "magnetic_order": "ferromagnetic", "kind_of_order_is_decided_in_this_method": false}, "notes_on_the_results": {"notes": ["In 10²¹ V/m², Vzz comes out as +2.51 (asymmetry 0.00) at Am. That isn't given as a value, since the f shell may be partly filled, and this calculation can't be relied on for which of its orbitals are filled.", "Among the atoms of O, Vzz lies along 3 different directions.", "By Löwdin's projections, O's p orbital along the axis of Vzz holds 1.53 electrons, and the two across it 1.74 each on average. These counts move charge from anions to cations, so they compare only between sites with like neighbours, and to about 0.03 electron. In our tests such counts followed large changes of a gradient, but not always those of about 10%.", "The remaining notes are on the crystal's structure and ground state.", "The crystal's structure is within 0.1 Å of space group Fm-3m.", "The crystal's relaxation began in space group R-3 with 10 atoms in the primitive cell, and ended within 0.03 Å of the higher symmetry of space group R-3m.", "The magnetic order is undecided, since the lowest states are too close to rank with confidence.", "The gap depends on the order: in r²SCAN and on the same k-points, another state, with opposed spins and no net moment, has a gap that is 0.23 eV wider."]}, "run_times": {"this_property": ["r²SCAN single point with electric field gradients (10 atoms, 8×8×8 k-mesh, spin-polarised): 58 s on 16 vCPUs (Intel Xeon).", "r²SCAN single point (10 atoms, 8×8×8 k-mesh, spin-polarised): 29 s on 16 vCPUs (Intel Xeon).", "Together these used 23 vCPU-minutes."]}}